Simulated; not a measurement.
{"formula": "YCo2Ge2", "space_group": "P4/nmm", "property": "magnetic ground state among collinear orders", "method": {"name": "r²SCAN", "program": "dft", "known_error": "On metals of V to Ni other than oxides and halides in our tests, it told rightly whether a magnet has a net moment or is an antiferromagnet in 82 of 96, made strong magnets' net moments 14% too large on average, and gave moments to 13 of 22 that have no magnetic order. Its competing phases and elements may have used any of our builds. Put on one zero, their energies agreed within 0.13 meV per atom in nine of ten, but about one magnetic run in fifty ended in another state."}, "notes": ["The moments are spins alone, and a site's is that within a sphere whose radius is about 0.4 of its atom's shortest bond.", "A label such as Co1 counts that element's sites, in the structure's order.", "r²SCAN puts the magnetic metals Cr, Fe and Co too low in energy beside many of their compounds, so one that has been made can seem unstable, most of all where that element is among its competing phases.", "Plain r²SCAN's moments in the antiferromagnetic metals that we tested were about right where the measured ones are large, but 1 to 2 μB too high where those are about 2 μB or less. Plain r²SCAN also gives moments, small or large, to many metals that have no magnetic order."], "caution": "Some of these results are doubtful; see the notes after them.", "values": {"magnetic_order": "antiferromagnetic", "kind_of_order_is_decided_in_this_method": true, "net_moment_μB_per_formula_unit": 0.0, "site_moments_μB": {"Co1": [1.38, -1.38]}, "list_of_orders": [{"order": "the ground state's order (spins opposed in half of the Co1–Co1 pairs at 2.83 Å, all at 4.01 Å and all at 9.61 Å)", "energy_meV_per_magnetic_atom": -12.4}, {"order": "spins opposed in all of the Co1–Co1 pairs at 2.83 Å, none at 4.01 Å and all at 9.61 Å (0.8 μB on Co)", "energy_meV_per_magnetic_atom": -9.1}, {"order": "spins opposed in half of the Co1–Co1 pairs at 2.83 Å, all at 4.01 Å and none at 9.61 Å", "energy_meV_per_magnetic_atom": -8.8}, {"order": "spins opposed in all of the Co1–Co1 pairs at 2.83 Å, none at 4.01 Å and none at 9.61 Å (0.7 μB on Co)", "energy_meV_per_magnetic_atom": -7.2}, {"order": "no moments", "energy_meV_per_magnetic_atom": 0}]}, "structure": {"origin_choice": 2, "cell": {"a": 4.039, "c": 9.662}, "sites": [["Y", "2c", 0.25, 0.25, 0.254], ["Co", "2a", 0.75, 0.25, 0], ["Co", "2c", 0.25, 0.25, 0.6239], ["Ge", "2b", 0.75, 0.25, 0.5], ["Ge", "2c", 0.25, 0.25, 0.865]], "relaxed_in": "r²SCAN", "starting_structure": "a calculated one from the Alexandria database"}, "ground_state": {"method": "r²SCAN", "program": "dft", "energy_above_hull_meV_per_atom": 73}, "notes_on_the_results": {"notes": ["By their coarse meshes of k-points, the list's energies can be several meV off.", "The crystal lies 73 meV per atom above another structure of this formula, one from the Materials Project in space group I4/mmm.", "Spins are opposed in half of the Co1–Co1 pairs at 2.86 Å and in all at 4.04 Å. The spins form alternating (111) layers, 2.7 Å apart.", "This is the lowest state found from 11 collinear starts. The list's distances and energies, per magnetic atom, are from rougher runs with fewer k-points, on the structure relaxed from parallel spins. With the two compared states relaxed and with the full k-points, this state lies 33 meV per magnetic atom below the state without moments. The list leaves out further states, from −3.2 up. The atoms that count as magnetic here are half of the Co.", "In its magnetic order, a distortion strains the crystal by up to 0.5%, which is averaged out in the structure that is given."]}}